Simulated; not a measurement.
{"series": "Selective deposition: HfCl₄ [hafnium tetrachloride], after aniline, on two surfaces. The first is bare Cu(111), and the second is each member in turn", "what_changes": "the second surface", "about": "These values are gathered from the members' own records, and the series may have further members that aren't given here. A pair of members is compared in the methods that have both. The methods disagree on it if two put it in opposite orders, each by more than any stated margin, and it's otherwise too close to tell if one is within that margin. Signs are counted likewise. A percentage is null where the mean size is within the margin. Agreement between methods doesn't show that they're right.", "quantities": [{"quantity": "the inhibitor's binding energy on the first clean surface less that on the second, in eV, which is negative where the first binds it more strongly", "methods_and_checks": ["Plane-wave PAW DFT, on periodic slabs. Learned potentials quenched any glass and proposed the poses and paths, and r²SCAN+rVV10 refined the lowest, so it gives the structures, bond lengths and charges. The other functionals' energies are single points on those structures, with hybrids only where the slab has a gap. A lower pose or path may exist, and only a few sorts of first reaction were searched. This method's transition states missed our check against measurements: r²SCAN+rVV10 put 18 of 19, mostly of small molecules on silicon and metals, lower against the gas than experiments do, and was off by 0.38 eV on average (76% of their mean size, or 3.7 decades in a rate at 250 °C), and rev-vdW-DF2 by 0.30 eV (59%). A second check judged r²SCAN+rVV10's mean errors by pass marks that we fixed beforehand. Its measurements are mostly of small molecules, and its desorptions mostly of weakly bound ones, near 200 K. The 55 free-energy barriers to desorption from metals were 22% off, mostly too high, which passes, but is no better than guessing one value for all (rev-vdW-DF2 was 30% off, mostly too low, and misses). Without Au and Ag r²SCAN+rVV10's error is 32%, which would miss. The 31 on bare oxides and graphite were 18% off, which passes (rev-vdW-DF2 was 29% off, and misses). The 20 prefactors of desorption were 1.5 decades off, mostly too high, which only just passes, but is no better than guessing one value for all. The 16 free-energy barriers to a first reaction on metals were 26% off, mostly too low, which misses (rev-vdW-DF2 was 26% off, mostly too low, and misses). The 14 free-energy barriers to a layer's decomposition on metals were 51% off, mostly too high, which misses, and is no better than guessing one value for all (rev-vdW-DF2 was 50% off, and misses). The worst was four times too high, in a perfect layer that left its fragments no free site, and 3 more layers gave no value. The 10 chances that a precursor reacts at a collision were 4.2 decades off, too high in 8, which misses, and is no better than guessing one value for all (rev-vdW-DF2 was 4.0 decades off, too high in 8, and misses). About half of those references are our estimates from the dose that saturates a face, whereas the calculation is for its best site. The 12 chances that H₂ or CH₄ reacts at a collision with a metal were 1.6 decades off, too high in 12, which passes (rev-vdW-DF2 was 1.0 decades off, too high in 10, and passes). The 43 full layers' densities were 27% off, which misses. On metals the outcome was right for 42 of 43 molecules that react on heating, and 18 of 27 that leave whole, which misses. Another 5 of its slowest cases hadn't ended. No rate was checked for a precursor of Mo, Ru or Hf, on a native oxide, or for any precursor on a layer. These are calculated steps on ideal slabs, and no forecast of whether or where a film grows, even where the methods agree. A rule that we built on such steps called 22 of 50 published cases of selective deposition rightly (44%), where always saying “no selectivity” gets 25."], "members": [{"member": "4H-SiC(0001), with one H on each top Si atom", "r²SCAN+rVV10": -0.72, "rev-vdW-DF2": -0.44, "optB88-vdW": -0.39}, {"member": "4H-SiC(0001), with one OH on each top Si atom", "r²SCAN+rVV10": -0.54, "rev-vdW-DF2": -0.31, "optB88-vdW": -0.22}, {"member": "AlN(0001), with NH₂ on three in four of the top Al atoms and NH₃ on the rest", "r²SCAN+rVV10": -0.52, "rev-vdW-DF2": -0.3, "optB88-vdW": -0.22}, {"member": "GaN(0001), with OH on three in four of the top Ga atoms and H₂O on the rest", "r²SCAN+rVV10": -0.43, "rev-vdW-DF2": -0.19, "optB88-vdW": -0.13}, {"member": "aminated monoclinic HfO₂(001), with 3.8 bridging NH₂ and 3.8 bridging OH per nm²", "r²SCAN+rVV10": -0.16, "rev-vdW-DF2": -0.04, "optB88-vdW": 0.03}, {"member": "amorphous Al₂O₃ with 7.2 F per nm²", "note": "Its binding on fluorinated Al₂O₃ has these doubts. The face has rearranged under the bound molecule, in that 1 of its Al–F bonds parted. The binding includes that, and no barrier to it was searched for.", "r²SCAN+rVV10": 0.82, "rev-vdW-DF2": 1.01, "optB88-vdW": 1.13}, {"member": "amorphous Al₂O₃ with 7.2 OH per nm²", "r²SCAN+rVV10": 0.26, "rev-vdW-DF2": 0.46, "optB88-vdW": 0.56}, {"member": "amorphous HfO₂ with 6.7 F per nm²", "note": "Its binding on fluorinated HfO₂ has these doubts. The face has rearranged under the bound molecule, in that 1 of its Hf–F bonds parted. The binding includes that, and no barrier to it was searched for.", "r²SCAN+rVV10": 0.37, "rev-vdW-DF2": 0.49, "optB88-vdW": 0.55}, {"member": "amorphous HfO₂ with 6.7 OH per nm²", "r²SCAN+rVV10": 0.22, "rev-vdW-DF2": 0.32, "optB88-vdW": 0.46}, {"member": "amorphous InGaZnO₄ with 6.9 OH per nm²", "r²SCAN+rVV10": 0.1, "rev-vdW-DF2": 0.12, "optB88-vdW": 0.2}, {"member": "amorphous SiO₂ with 4.1 F per nm²", "r²SCAN+rVV10": -0.48, "rev-vdW-DF2": -0.27, "optB88-vdW": -0.08}, {"member": "amorphous SiO₂ with 4.1 OH per nm²", "r²SCAN+rVV10": -0.05, "rev-vdW-DF2": 0.17, "optB88-vdW": 0.34}, {"member": "amorphous SiO₂ with 4.1 Si–CH₃ per nm²", "r²SCAN+rVV10": -0.35, "rev-vdW-DF2": -0.11, "optB88-vdW": 0.08}, {"member": "amorphous Si₂N₂O with 1.7 NH₂, 3.4 OH and 3.4 NH per nm²", "r²SCAN+rVV10": -0.34, "rev-vdW-DF2": -0.11, "optB88-vdW": -0.04}, {"member": "amorphous Si₃N₄ with 4.3 F and 4.3 NH per nm²", "r²SCAN+rVV10": -0.26, "rev-vdW-DF2": -0.03, "optB88-vdW": 0.02}, {"member": "amorphous Ta₂O₅ with 4.7 OH per nm²", "r²SCAN+rVV10": 0.31, "rev-vdW-DF2": 0.49, "optB88-vdW": 0.63}, {"member": "amorphous TiO₂ with 4.1 OH per nm²", "r²SCAN+rVV10": 0.12, "rev-vdW-DF2": 0.25, "optB88-vdW": 0.4}, {"member": "bare amorphous Al₂O₃", "r²SCAN+rVV10": 0.61, "rev-vdW-DF2": 0.76, "optB88-vdW": 0.86}, {"member": "bare amorphous HfO₂", "r²SCAN+rVV10": 0.95, "rev-vdW-DF2": 0.99, "optB88-vdW": 1.12}, {"member": "chlorinated monoclinic HfO₂(-111), with 2.3 terminal Cl and 6.9 bridging Cl per nm²", "r²SCAN+rVV10": -0.52, "rev-vdW-DF2": -0.27, "optB88-vdW": -0.2}, {"member": "dried amorphous SiO₂, with strained, exposed Si and 1.4 free OH per nm²", "r²SCAN+rVV10": 0.6, "rev-vdW-DF2": 0.78, "optB88-vdW": 0.91}, {"member": "hydroxylated hexagonal La₂O₃(0001), with 10.0 OH per nm²", "note": "Its binding on La₂O₃ has these doubts. The face has rearranged under the bound molecule, in that 2 of its La–O bonds parted. The binding includes that, and no barrier to it was searched for.", "r²SCAN+rVV10": -0.06, "rev-vdW-DF2": 0.05, "optB88-vdW": 0.15}, {"member": "hydroxylated monoclinic HfO₂(-111), with 2.3 terminal OH and 2.3 bridging OH per nm²", "r²SCAN+rVV10": 0.51, "rev-vdW-DF2": 0.61, "optB88-vdW": 0.69}, {"member": "hydroxylated monoclinic ZrO₂(-111), with 4.5 bridging OH per nm²", "note": "Its binding on ZrO₂ has these doubts. The face has rearranged under the bound molecule, in that 1 of its Zr–O bonds parted. The binding includes that, and no barrier to it was searched for.", "r²SCAN+rVV10": 0.43, "rev-vdW-DF2": 0.6, "optB88-vdW": 0.69}, {"member": "hydroxylated wurtzite ZnO(0001), with 5.6 bridging OH per nm²", "note": "Its binding on ZnO has these doubts. The face has rearranged under the bound molecule, in that 4 of its Zn–O bonds parted. The binding includes that, and no barrier to it was searched for.", "r²SCAN+rVV10": 0.51, "rev-vdW-DF2": 0.47, "optB88-vdW": 0.6}, {"member": "methylated amorphous SiO₂ (a model of SiOCH), with 2.8 Si–CH₃ and 1.4 OH per nm²", "r²SCAN+rVV10": -0.25, "rev-vdW-DF2": 0.04, "optB88-vdW": 0.17}, {"member": "α-cristobalite SiO₂(101) with 4.9 Cl per nm²", "r²SCAN+rVV10": -0.76, "rev-vdW-DF2": -0.48, "optB88-vdW": -0.42}, {"member": "α-cristobalite SiO₂(101) with 4.9 NH₂ per nm²", "r²SCAN+rVV10": -0.44, "rev-vdW-DF2": -0.21, "optB88-vdW": -0.14}, {"member": "α-cristobalite SiO₂(101) with 4.9 OCH₃ per nm²", "r²SCAN+rVV10": -0.54, "rev-vdW-DF2": -0.3, "optB88-vdW": -0.22}, {"member": "α-cristobalite SiO₂(101) with 4.9 Si–H per nm²", "r²SCAN+rVV10": -0.72, "rev-vdW-DF2": -0.44, "optB88-vdW": -0.38}, {"member": "α-cristobalite SiO₂(101) with 4.9 single silanols per nm²", "r²SCAN+rVV10": -0.33, "rev-vdW-DF2": -0.09, "optB88-vdW": -0.03}, {"member": "β-Si₃N₄(0001) with 6.0 Cl and 6.0 NH per nm²", "r²SCAN+rVV10": -0.77, "rev-vdW-DF2": -0.5, "optB88-vdW": -0.45}, {"member": "β-Si₃N₄(0001) with 6.0 OH and 6.0 NH per nm²", "r²SCAN+rVV10": -0.4, "rev-vdW-DF2": -0.17, "optB88-vdW": -0.1}, {"member": "β-Si₃N₄(0001) with 6.0 Si–H and 6.0 NH per nm²", "r²SCAN+rVV10": -0.55, "rev-vdW-DF2": -0.27, "optB88-vdW": -0.21}], "agreement": {"margin": 0.05, "all methods": {"on_each_member's_sign": {"agree": 26, "disagree": 3, "too_close_to_tell": 5}, "on_each_pair's_order": {"agree": 503, "disagree": 6, "too_close_to_tell": 52}}, "rev-vdW-DF2 against r²SCAN+rVV10": {"on_each_member's_sign": {"agree": 29, "disagree": 0, "too_close_to_tell": 5}, "on_each_pair's_order": {"agree": 511, "disagree": 2, "too_close_to_tell": 48}, "mean_difference": 0.19, "mean_absolute_difference_as_percent_of_the_mean_size": 43.6, "mean_absolute_difference_in_changes_between_members_as_percent_of_their_mean_size": 15.7}, "optB88-vdW against r²SCAN+rVV10": {"on_each_member's_sign": {"agree": 26, "disagree": 3, "too_close_to_tell": 5}, "on_each_pair's_order": {"agree": 507, "disagree": 5, "too_close_to_tell": 49}, "mean_difference": 0.286, "mean_absolute_difference_as_percent_of_the_mean_size": 64.9, "mean_absolute_difference_in_changes_between_members_as_percent_of_their_mean_size": 15.4}}}]}